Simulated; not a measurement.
{"step": "CNH* → CN* + H*", "face": "IrSi(011)", "about": "Part of a network of reactions for the thermal atomic layer deposition of IrSi on itself. The slab was cut from the crystal at rev-vdW-DF2's lattice (a = 5.556, b = 3.295, c = 6.265 Å), and is 7.4 Å thick, with its lowest 50% of atoms held and Si outermost. In rev-vdW-DF2 it had the lowest surface energy, by only 1 to 3%, of 38 endings of 9 low-index faces that aren't polar, each in its smallest cell, at chemical potentials midway between those of the film's equilibria with its two neighbouring solids. In rev-vdW-DF2's tests of this slab with Cl, CO and an adatom, a finer k-mesh than the energies' moved an energy of adsorption by up to 0.03 eV (1.6%), and more held layers by 0.07 eV (4.1%), where the percentages are of those energies' mean size.", "method": "Plane-wave PAW DFT in our DFT code. rev-vdW-DF2 made the structures and vibrations, from starts that learned potentials proposed, and r²SCAN+rVV10, optB88-vdW and RPBE are single points on those structures. optB88-vdW is close kin to rev-vdW-DF2, so their agreement shows little, and RPBE has no dispersion, so it binds large fragments too weakly. A star marks what is adsorbed. Each fragment is alone in its cell on a clean face, where a film that grows is crowded and rough. Energies are electronic, with no zero-point energy unless they say so. The slab is Ir48Si48, with its lowest 48 atoms held, in a cell of 1.57 nm² by 25 Å, with a dipole correction. Its k-mesh is 2×2 shifted for structures and 2×2 shifted for energies, which are extrapolated from a Gaussian smearing of 0.2 eV. Each energy had a search for lower electronic states. rev-vdW-DF2's also tested for a magnet, and the other methods have spin only where it found one. Wavenumbers are with the slab held still, so by the reduced mass the stretch of a bond to one of its atoms is too low, by up to about half where that atom is much the lighter. Reactants and products are each at their lowest found, and apart, from runs that aren't among those timed here. Atoms count as bonded within 1.22 times the sum of their covalent radii plus 0.1 Å, and hollows of different stacking aren't told apart.", "search": "The learned potential PET-MAD began 18 scans and 40 guesses with the bonds half made, and refined the lowest, which it also tried at 24 other places. Another learned potential climbed from 32 copies of the lowest tops. DFT tried 4 of the lowest paths, and a lower one may exist. Moves between sites and conformers are taken to be faster than the step. One calculator jumped between all these structures, which is the likely cause of any warning on its trajectory's energy.", "known_errors": ["Against 15 barriers of small molecules on Ru, Rh, Ir and NiAl, derived from measurements (three are those of functionals that match molecular beams, one of them RPBE), the mean absolute error was 0.41 eV (46% of the mean size) in rev-vdW-DF2, 0.50 (55%) in r²SCAN+rVV10, 0.35 (39%) in optB88-vdW and 0.16 (18%) in RPBE. On average rev-vdW-DF2 put the 7 from the gas 0.56 eV (77%) too low, the 5 splittings on the surface 0.29 eV (31%) too low and the 3 recombinations 0.28 eV (22%) too high. In rev-vdW-DF2, 29 differences between them of over 0.2 eV (0.87 on average) were 58% off, and 86% had the right sign. So rev-vdW-DF2 missed our pass mark (0.2 eV and 25%, with differences under 50% off and 85% right in sign). RPBE met it. Trends between faces are barely tested. No measured case had a halogen, a precursor or a large ligand, or was on Mo or a silicide.", "A random 162 steps were searched again on PET-MAD alone, about three times as hard and from another seed. In rev-vdW-DF2 its top was over 0.1 eV lower (about 14% of a typical barrier) in 24, and that much higher in 11. Only 10 of the lower ones were converged saddles that lead to the products, and those were at most 0.5 eV lower.", "As a test of the program alone, VASP made r²SCAN+rVV10 single points on the same structures for 1099 steps of smaller fragments without spin. Its barriers differed from our DFT code's by a mean 0.004 eV (0.6% of their mean size), and by at most 0.03."], "outcome": "The top is a saddle that was converged on DFT's forces, with a negative curvature along its mode. DFT relaxations from its two sides gave the structures before and after it. Those could stop at 0.05 eV/Å, so either may be a shelf and no true minimum.", "top_above_the_reactants_eV": {"rev-vdW-DF2": 1.25, "r²SCAN+rVV10": 1.31, "optB88-vdW": 1.33, "RPBE": 1.33, "range": "0.08 eV, 6% of their mean size (0.08 eV without RPBE)"}, "reaction_energy_eV": {"rev-vdW-DF2": 0.36, "r²SCAN+rVV10": 0.25, "optB88-vdW": 0.34, "RPBE": 0.36, "range": "0.11 eV, 34% of their mean size (0.11 eV without RPBE)", "signs": "agree"}, "rates": {"about": "By transition-state theory, at kT/h over the highest in free energy of the top and the two sides, with no tunnelling, diffusion or count of equivalent paths. Where two fragments meet, a constant is per site, and is to be multiplied by both coverages. The adsorbate's atoms vibrate harmonically on a rigid slab, with imaginary modes and those under 50 cm⁻¹ raised to that, which understates the entropy of what is loosely bound.", "°C": [200, 300, 400], "forward": {"rev-vdW-DF2_zero_point_change_to_the_top_eV": -0.2, "rev-vdW-DF2_prefactor_over_the_top_at_300_°C_per_s": "9.3e+12", "log10_rate_constant_per_s": {"rev-vdW-DF2": [1.7, 3.7, 5.1], "r²SCAN+rVV10": [1.1, 3.2, 4.7], "optB88-vdW": [0.8, 3.0, 4.5], "RPBE": [0.9, 3.0, 4.6], "range": [0.9, 0.7, 0.6], "range_without_RPBE": [0.9, 0.7, 0.6]}}, "backward": {"rev-vdW-DF2_zero_point_change_to_the_top_eV": -0.06, "rev-vdW-DF2_prefactor_over_the_top_at_300_°C_per_s": "2.7e+12", "log10_rate_constant_per_s": {"rev-vdW-DF2": [3.5, 5.1, 6.2], "r²SCAN+rVV10": [1.9, 3.7, 5.0], "optB88-vdW": [2.5, 4.2, 5.4], "RPBE": [2.8, 4.5, 5.7], "range": [1.6, 1.4, 1.2], "range_without_RPBE": [1.6, 1.4, 1.2]}}}, "in_rev-vdW-DF2": {"apart": {"CNH*": "C to 2 Ir and 1 Si; N to 1 Si", "CN*": "C to 1 Ir; N to 1 Si", "H*": "H to 1 Ir"}, "along_the_path": {"before": {"eV_against_the_top_on_the_structures_mesh": -1.25, "parting_N2–H3_Å": 1.03, "bonded": "C to 2 Ir and 1 Si; N to 1 Si"}, "top": {"eV_against_the_top_on_the_structures_mesh": 0.0, "parting_N2–H3_Å": 1.4, "bonded": "C to 2 Ir and 1 Si; N to 1 Si; H to 1 Ir"}, "after": {"eV_against_the_top_on_the_structures_mesh": -0.62, "parting_N2–H3_Å": 2.51, "bonded": "C to 1 Ir; N to 1 Si; H to 1 Ir"}}, "at_the_top": {"bonds_to_the_slab_Å": {"C1–Ir(s)": [2.03, 2.07], "C1–Si(s)": [2.34], "N2–Si(s)": [1.86], "H3–Ir(s)": [1.86]}, "own_bonds_Å": {"C1–N2": 1.3}, "bader_charge_e": -0.88, "bader_charges_e": {"C1": 0.32, "N2": -1.4, "H3": 0.2}, "work_function_eV": {"clean": 4.95, "with_it": 5.08}, "d_band_centre_of_the_bonded_atoms_when_clean_eV": -2.12, "largest_move_of_a_slab_atom_Å": 0.36, "wavenumbers_cm-1": "1289i 292 392 443 509 559 893 1076 1388", "structure_Å": "C1 0.00 0.00 0.73; N2 0.02 -1.12 1.39; H3 -0.93 -2.00 0.85; Ir(s) 1.28 0.31 -0.86; Ir(s) -1.25 1.26 -0.25; Si(s) 1.09 -1.99 0.14; Ir(s) -0.99 -3.14 -0.62"}}, "run_times": ["a search for a fragment's poses with the learned potential PET-MAD (99 atoms): 213 s on 16 vCPUs (AMD EPYC).", "a search for a step's saddles with the learned potential PET-MAD (99 atoms): 553 s on 16 vCPUs (AMD EPYC).", "rev-vdW-DF2 search for a saddle and its ends in our DFT code, with the learned potential PET-MAD choosing the steps, 2 runs (99 atoms): 720 to 1,031 s each on 16 vCPUs (AMD EPYC).", "rev-vdW-DF2 relaxation of a slab in our DFT code (96 atoms): 55 s on 16 vCPUs (AMD EPYC).", "rev-vdW-DF2 single point on a slab in our DFT code, with a search for lower electronic states, 3 runs (96 to 99 atoms): 29 to 541 s each on 16 vCPUs (AMD EPYC, Intel Xeon).", "r²SCAN+rVV10 single point on a slab in our DFT code, with a search for lower electronic states, 2 runs (96 to 99 atoms): 116 to 564 s each on 16 vCPUs (AMD EPYC, Intel Xeon).", "optB88-vdW single point on a slab in our DFT code, with a search for lower electronic states, 2 runs (96 to 99 atoms): 31 to 89 s each on 16 vCPUs (AMD EPYC).", "RPBE single point on a slab in our DFT code, with a search for lower electronic states, 2 runs (96 to 99 atoms): 21 to 53 s each on 16 vCPUs (AMD EPYC, Intel Xeon).", "searches for saddles and their ends with a learned potential, and not DFT (99 atoms): 6 s on one shared H100.", "rev-vdW-DF2 force constants of an adsorbate by finite differences in our DFT code (99 atoms): 2,357 s on 16 vCPUs (Intel Xeon)."]}